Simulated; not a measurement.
{"formula": "BaLaAuTeSe2", "space_group": "Cmcm", "property": "point defect", "of": {"defect": "F on Se's site"}, "method": {"name": "HSE06 supercell at one k-point, with the atoms held where r²SCAN+rVV10 left them after a search in PBEsol, and corrected for its size", "program": "VASP 6.6.1, with our DFT code for the band gap and the permittivities, and pydefect 0.10.1 for the correction"}, "notes": ["Charges from +1 to −1 were calculated, in a supercell of 48 atoms whose images lie 9.8 Å apart. There, at one mean-value k-point, away from Γ, VASP relaxed eleven defect structures with PBEsol, and then, with r²SCAN+rVV10, the best at each charge that the defect held. A relaxation stops, often at its first step in the second functional, once it is predicted to gain under 4 meV more in the first or 8 meV in the second, and that gain is counted. One that runs out of steps may have up to 50 meV left. The size correction (after Kumagai and Oba) uses a static permittivity of 12.3 to 19.6 by axis.", "Only the nearest neighbours are listed, so longer bonds may be left out.", "The remaining notes are on the crystal's structure and ground state.", "The gap in r²SCAN+rVV10 is typically 20 to 30% too narrow, by our tests."], "caution": "Some of these results are doubtful; see the notes after them.", "structure": {"cell": {"a": 4.371, "b": 14.642, "c": 11.563}, "sites": [["Ba", "4c", 0, 0.2272, 0.25], ["La", "4a", 0, 0, 0], ["Au", "4c", 0, 0.5272, 0.25], ["Te", "4c", 0, 0.9084, 0.25], ["Se", "8f", 0, 0.3656, 0.5664]], "relaxed_in": "r²SCAN+rVV10", "starting_structure": "a calculated one from the Open Quantum Materials Database"}, "values": {"host_band_gap_eV": 1.76, "stable_charges": [1, -1], "transition_levels": [{"charges": "+1/-1", "above_valence_band_eV": 1.25, "below_conduction_band_eV": 0.51}]}, "ground_state": {"method": "r²SCAN+rVV10", "program": "our DFT code", "energy_above_hull_meV_per_atom": 62, "magnetic_order": "none"}, "notes_on_the_results": {"notes": ["VASP then ran HSE06 on three of the defect's structures and on the perfect cell, with the atoms held. Those are the states that were stable in r²SCAN or might become so, and the hybrid hasn't tested any other charge. The valence-band top is the perfect cell's highest level, moved by r²SCAN's step from its k-point to the true top, and the gap of 1.8 eV is HSE06's by our DFT code. These values leave out spin–orbit coupling, which narrows the ground state's gap by 0.08 eV.", "As the Fermi level rises through the gap, the defect's charge goes from +1 to −1. (+1/−1) lies 1.25 eV above the valence-band top and 0.51 eV below the conduction-band bottom. It takes more than one electron at once (negative U), and there the charge 0 lies 0.27 eV higher.", "Counting from the valence-band top, the study from r²SCAN+rVV10's energies, in the same gap, has (+1/−1) at 1.02 eV.", "At a charge of +1, it has 2 La at 2.40 Å, where Se had 1 Au at 2.64 Å, 2 La at 3.04 Å and 2 Ba at 3.34 Å (of which 2 Ba are now 4.09 to 4.21 Å away and 1 Au is now 3.16 Å away), and lies 1.0 Å off the site. At a charge of −1, it has 2 La at 2.44 to 2.47 Å and 1 Ba at 3.00 Å, where Se had 1 Au at 2.64 Å, 2 La at 3.04 Å and 2 Ba at 3.34 Å (of which 2 Ba are now 4.62 to 4.67 Å away and 1 Au is now 3.16 Å away), and lies 1.4 Å off the site.", "Much of the conduction-band bottom lies on La, whose 4f levels r²SCAN+rVV10 misplaces, so the defect's levels are less sure than usual."], "on_the_method": {"known_error": "Twenty donors' levels were 0.13 eV from measured ones on average, but the eight deeper than 0.1 eV were 0.3 off and the worst 1.2."}}, "run_times": {"this_property": ["Our DFT code, r²SCAN single point, 2 runs (12 atoms): 12 s (24 k-points) and 22 s (120 k-points) on 4 vCPUs (AMD EPYC).", "Our DFT code, r²SCAN single point with band energies (12 atoms, 24 k-points, bands at 57 k-points): 11 s on 16 vCPUs (AMD EPYC).", "Our DFT code, r²SCAN single point with band energies (12 atoms, 24 k-points, bands at 12 k-points): 21 s on 4 vCPUs (AMD EPYC).", "Our DFT code, HSE06 single point with band energies (12 atoms, 48 k-points, bands at 1 k-point): 3.9 min on 16 vCPUs (AMD EPYC).", "Our DFT code, r²SCAN single point with band energies (12 atoms, 81 k-points, bands at 4 k-points): 19 s on 4 vCPUs (AMD EPYC).", "Our DFT code, r²SCAN DFPT Γ-point phonons, permittivity and Born charges with their ground state (12 atoms, 80 k-points, further k-points of its own for the field's response): 1.8 min on 16 vCPUs (AMD EPYC).", "pydefect, finite-size charge corrections, 12 runs: 2 to 4 s each on 4 vCPUs, summing to 26 s.", "Its runs, timed or not, include those on the perfect crystal, and the semilocal search for the defect's structures."]}}